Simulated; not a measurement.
{"formula": "SrSc(PO4)2", "space_group": "C2/m", "property": "plasma frequency and Fermi velocity", "method": {"name": "r²SCAN", "program": "The DFT code and BoltzTraP2 26.3.1", "known_error": "In our tests on 28 metals, its plasma frequencies missed the measured ones by 13% in the median and were mostly too high, most of all in the magnets Fe and FeSn, at 1.7 and 2.6 times the measured."}, "notes": ["BoltzTraP2 interpolated the bands from 907 irreducible k-points. The sums over the Fermi surface are at 300 K, without spin–orbit coupling. The plasma frequency is Drude's, unscreened. All electrons are taken to have one mean free path λ, which isn't calculated. Correlations that make electrons heavier are left out.", "These are the figures of the magnetic order that is given, and can change much with that order.", "The remaining notes are on the crystal's structure and ground state.", "r²SCAN can give a metal moments that are too large, or that the real one lacks, and can choose the wrong order."], "caution": "The crystal's structure or ground state is in some doubt; see the notes after the results.", "structure": {"cell": {"a": 8.433, "b": 5.341, "c": 7.395, "beta": 90.85}, "sites": [["Sr", "2a", 0, 0, 0], ["Sc", "2c", 0, 0, 0.5], ["P", "4i", 0.3592, 0, 0.7286], ["O", "4i", 0.2303, 0, 0.5834], ["O", "4i", 0.2957, 0, 0.923], ["O", "8j", 0.0376, 0.2634, 0.2906]], "relaxed_in": "r²SCAN", "starting_structure": "a calculated one from the Alexandria database"}, "values": {"plasma_frequency_eV": 1.16, "rms_fermi_velocity_1e5_m_per_s": 1.6, "resistivity_times_mean_free_path_1e-16_ohm_m2": 60.2, "lowest_plasma_frequency_eV": 0.69, "highest_plasma_frequency_eV": 1.48, "resistivity_times_mean_free_path_along_best_axis_1e-16_ohm_m2": 36.8, "resistivity_times_mean_free_path_along_worst_axis_1e-16_ohm_m2": 167, "spin_polarisation_of_current_percent": -99}, "ground_state": {"method": "r²SCAN", "program": "dft", "energy_above_hull_meV_per_atom": 118, "magnetic_order": "ferromagnetic"}, "notes_on_the_results": {"notes": ["The plasma frequency is 1.48 eV along b, 1.17 at 9° from [10−1] and 0.69 at 16° from [101], with a root mean square of 1.16.", "The resistivity times λ is 36.8 × 10⁻¹⁶ Ω m² along b, 60.1 at 7° from [10−1] and 167 at 14° from [101], with a harmonic mean of 60.2.", "The mean plasma frequency is 0.06 eV for the majority spin and 1.16 eV for the minority spin, which add in squares. In these sums the two spins have 0.00 and 0.28 states per eV and atom. With one relaxation time, the current's spin polarisation is 99%, in favour of the minority spin.", "The remaining notes are on the crystal's structure and ground state.", "The ground state's Fermi level lies about 0.4 eV below a gap of about 5.0 eV, with 1 hole between them for every 12 atoms. The crystal's carriers and moments are those of holes in its anions' p bands. A functional without exact exchange spreads such holes too far, and so can a hybrid on the same symmetric structure. A real crystal would probably trap them, on single anions or in bonds between two, and not be a magnetic metal."]}, "run_times": {"this_property": ["r²SCAN single point with band energies, 6 runs (12 atoms, 576 k-points, spin-polarised): from 23 s (bands at 134 k-points) to 28 s (bands at 320 k-points) on 16 vCPUs (AMD EPYC), summing to 2.6 min.", "BoltzTraP2, band interpolation and Boltzmann transport, 3 runs (12 atoms): from 5 s (9 bands, 134 irreducible k-points) to 8 s (10 bands, 907 irreducible k-points) on 4 vCPUs (Intel Xeon), summing to 19 s.", "Together these used 43 vCPU-minutes."]}}